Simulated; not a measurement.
{"formula": "CsB5O6(OH)4·2H2O", "space_group": "C2/c", "property": "one free layer's structure and bands, and the energy to peel it off the crystal", "method": {"name": "r²SCAN+rVV10, with HSE06 for the gap that is marked so", "program": "dft", "known_error": "In our tests its exfoliation energies lay within the wide scatter of measurements for three crystals and 35% under the one measurement for a fourth, the gaps of 11 monolayers were on average a fifth narrower than tunnelling spectra give on a substrate (which itself narrows them), and the ionisation energies of three dichalcogenides were within 0.15 eV of the usual values on a substrate, so that with the narrow gaps their affinities came out 0.4 to 0.6 eV too large, while wide-gap BN's ionisation energy was 1.5 eV too small. Those tests were all without HSE06."}, "notes": ["Energies are for each Å² that the layer has in the crystal.", "The layers touch through hydrogen atoms and may be held by hydrogen bonds, which hold none of the crystals in our tests.", "The layer's values leave out spin–orbit coupling.", "The shortest contact between the crystal's layers is H–O.", "The layer was relaxed with about 14 Å of vacuum between its images, keeping its symmetry, and wasn't tested for distortions or unstable vibrations.", "The space group and the ground state are the bulk crystal's, as are the sizes of the errors in the later notes, though their warnings about the method hold for the layer too.", "The remaining notes are on the crystal's structure and ground state.", "The gap in r²SCAN+rVV10 is typically 20 to 30% too narrow, by our tests."], "caution": "Some of these results are doubtful; see the notes after them.", "values": {"exfoliation_energy_meV_per_Å2": null, "exfoliation_energy_without_relaxing_the_layer_meV_per_Å2": 42.2, "layer_band_gap_eV": null, "layer_spacing_in_the_crystal_Å": 6.0, "shortest_contact_between_layers_Å": 1.71}, "structure": {"free_layer": {"layer_group_in_its_standard_setting": "p112/a", "cell": {"a": 8.114, "b": 11.748, "gamma": 89.44}, "columns": ["element", "x", "y", "height_Å"], "atoms": [["Cs", 0.75, 0.25, -0.646], ["Cs", 0.25, 0.75, 0.646], ["H", 0.0353, 0.7785, -3.109], ["H", 0.4647, 0.7215, -3.109], ["H", 0.02, 0.9481, -2.022], ["H", 0.48, 0.5519, -2.022], ["H", 0.5049, 0.984, -1.897], ["H", 0.9951, 0.516, -1.897], ["H", 0.5406, 0.7513, -1.729], ["H", 0.9594, 0.7487, -1.729], ["H", 0.0406, 0.2513, 1.729], ["H", 0.4594, 0.2487, 1.729], ["H", 0.0049, 0.484, 1.897], ["H", 0.4951, 0.016, 1.897], ["H", 0.52, 0.4481, 2.022], ["H", 0.98, 0.0519, 2.022], ["H", 0.5353, 0.2785, 3.109], ["H", 0.9647, 0.2215, 3.109], ["B", 0.1247, 0.0777, -1.147], ["B", 0.3753, 0.4223, -1.147], ["B", 0.6696, 0.9456, -0.537], ["B", 0.8304, 0.5544, -0.537], ["B", 0.25, 0.25, -0.168], ["B", 0.75, 0.75, 0.168], ["B", 0.1696, 0.4456, 0.537], ["B", 0.3304, 0.0544, 0.537], ["B", 0.6247, 0.5777, 1.147], ["B", 0.8753, 0.9223, 1.147], ["O", 0.0402, 0.798, -2.178], ["O", 0.4598, 0.702, -2.178], ["O", 0.0136, 0.0313, -1.998], ["O", 0.4864, 0.4687, -1.998], ["O", 0.5825, 0.0211, -1.323], ["O", 0.9175, 0.4789, -1.323], ["O", 0.1287, 0.1918, -0.98], ["O", 0.3713, 0.3082, -0.98], ["O", 0.6617, 0.8316, -0.723], ["O", 0.8383, 0.6684, -0.723], ["O", 0.2317, 0.0065, -0.429], ["O", 0.2683, 0.4935, -0.429], ["O", 0.7317, 0.5065, 0.429], ["O", 0.7683, 0.9935, 0.429], ["O", 0.1617, 0.3316, 0.723], ["O", 0.3383, 0.1684, 0.723], ["O", 0.6287, 0.6918, 0.98], ["O", 0.8713, 0.8082, 0.98], ["O", 0.0825, 0.5211, 1.323], ["O", 0.4175, 0.9789, 1.323], ["O", 0.5136, 0.5313, 1.998], ["O", 0.9864, 0.9687, 1.998], ["O", 0.5402, 0.298, 2.178], ["O", 0.9598, 0.202, 2.178]], "relaxed_in": "r²SCAN+rVV10"}, "bulk_crystal": {"cell": {"a": 7.88, "b": 11.995, "c": 11.721, "beta": 93.92}, "sites": [["Cs", "4e", 0, 0.2203, 0.25], ["H", "8f", 0.1995, 0.0766, 0.5194], ["H", "8f", 0.1845, 0.516, 0.2477], ["H", "8f", 0.2235, 0.4426, 0.0686], ["H", "8f", 0.2044, 0.0946, 0.7438], ["B", "4e", 0, 0.7193, 0.25], ["B", "8f", 0.0697, 0.2138, 0.5569], ["B", "8f", 0.1282, 0.3633, 0.9309], ["O", "8f", 0.0362, 0.2932, 0.9963], ["O", "8f", 0.0904, 0.2083, 0.6731], ["O", "8f", 0.1227, 0.3535, 0.815], ["O", "8f", 0.1459, 0.1435, 0.4858], ["O", "8f", 0.2285, 0.4427, 0.9839], ["O", "8f", 0.2137, 0.4481, 0.2074]], "relaxed_in": "r²SCAN+rVV10", "starting_structure": "a measured one from the Crystallography Open Database"}}, "ground_state": {"method": "r²SCAN+rVV10", "program": "dft", "energy_above_hull_meV_per_atom": 2, "magnetic_order": "none"}, "notes_on_the_results": {"notes": ["The state of the free layer is in doubt, since its cell was still changing at our limit on its steps. So the relaxed layer's figures are unreliable, and none is given as a value. Its structure is given as its runs left it.", "In the search for a better stacking of the layers, at least one stacking formed or broke a bond as its atoms relaxed, and is counted as it was before that.", "Where the edges lie is less sure than the gap, since other valleys may come close.", "In HSE06, by the DFT code, at the same positions and without spin–orbit coupling, the layer's gap is 6.53 eV, direct or nearly so. The crystal's gap in HSE06 is 7.63 eV.", "The lowest empty level lies so near the vacuum's that it may be a diffuse state, which spreads out from the layer's faces. Its depth, and so the gap and the affinity, can depend much on the functional."]}, "run_times": {"this_property": ["r²SCAN+rVV10 single point, 23 runs (52 atoms): from 9 s to 16 s (both of those: 30 k-points) on 16 vCPUs (AMD EPYC), summing to 4.6 min.", "r²SCAN+rVV10 relaxation in a fixed cell, 17 runs (52 atoms): from 21 s (30 k-points, 8 steps) to 71 s (6 k-points, cell with vacuum, 8 steps) on 16 vCPUs, summing to 9.5 min.", "r²SCAN+rVV10 single point with band energies, 2 runs (52 atoms, 6 k-points, cell with vacuum): 21 s (bands at 10 k-points) and 43 s (bands at 33 k-points) on 16 vCPUs (AMD EPYC).", "HSE06 single point (52 atoms, 4 k-points, cell with vacuum): 27 s on 32 vCPUs (AMD EPYC).", "HSE06 single point (52 atoms, 12 k-points): 23 s on 16 vCPUs (AMD EPYC).", "Together these used 4.4 vCPU-hours."]}}